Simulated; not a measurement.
{"formula": "Ho4Ni10Ga21", "space_group": "C2/m", "property": "orbital make-up of the electronic states", "method": {"name": "r²SCAN, with Löwdin's projections of the states", "program": "our DFT code", "known_error": "In our tests on 61 crystals, our DFT code and VASP agreed within 0.05 eV on a centre and 1 point on a share nine times in ten, but another choice of orbitals often changes a share by 10 to 60% of itself, and typically moves a centre by 0.1 eV, or by 0.3 for an early metal's d and 0.7 for a metal's p."}, "notes": ["Our DFT code projects the states on free atoms' orbitals, made orthogonal by Löwdin's method, and our own script averages over energy, so counts and shares are approximate.", "A shell's centre is the mean energy of the middle 80% of its filled states, over all its element's atoms, and its marks are the means around their 10% and 90% points. Its count includes its share of the bonds, so a formally empty shell has one too.", "Energies are from the Fermi level, and states are counted down to −12 eV, or −17 for Ho 5d, Ga 4s and Ga 4p. A shell may have gaps between its marks, so its centre is a mean and needn't be a level. Weight in a distant band can pull a mark far out, and the centre too.", "Densities of states are of both spins, and are converged to about 5%, except beside narrow peaks and in dips. Those at the Fermi level are averaged over about 0.1 eV, so beside a steep edge they take in its tail.", "The rest of the states lies in shells that aren't named, such as most elements' outer s, or in no orbital, as between the atoms. Most metals' empty p shells aren't projected on, so their neighbours' counts and shares take in part of that weight.", "The d shell of Ho is wide enough to take in part of the neighbours' states, so its weight in the filled states and at the Fermi level can be too high.", "The remaining notes are on the crystal's structure and ground state.", "Ho is calculated as trivalent, with its 4f electrons held in the core, so their moment and levels are left out. Its PAW file is pslibrary's, regenerated with an added f projector that was set by agreement with VASP."], "structure": {"cell": {"a": 20.704, "b": 4.036, "c": 15.295, "beta": 124.9}, "sites": [["Ho", "4i", 0.2707, 0, 0.6767], ["Ho", "4i", 0.3804, 0, 0.1674], ["Ni", "4i", 0.0017, 0, 0.6849], ["Ni", "4i", 0.1528, 0, 0.3888], ["Ni", "4i", 0.2505, 0, 0.8854], ["Ni", "4i", 0.3679, 0, 0.3966], ["Ni", "4i", 0.4758, 0, 0.8942], ["Ga", "2a", 0, 0, 0], ["Ga", "4i", 0.0395, 0, 0.8678], ["Ga", "4i", 0.1019, 0, 0.4982], ["Ga", "4i", 0.1138, 0, 0.2039], ["Ga", "4i", 0.1262, 0, 0.6941], ["Ga", "4i", 0.2029, 0, 0.0033], ["Ga", "4i", 0.2529, 0, 0.2064], ["Ga", "4i", 0.2992, 0, 0.4972], ["Ga", "4i", 0.3831, 0, 0.9477], ["Ga", "4i", 0.4352, 0, 0.705], ["Ga", "4i", 0.4941, 0, 0.4095]], "relaxed_in": "r²SCAN", "starting_structure": "a calculated one from the Materials Project"}, "values": {"filled_shells": {"Ho 5d": {"electrons_per_atom": 2.4, "centre_eV": -3.04, "lower_mark_eV": -7.3, "upper_mark_eV": -0.6}, "Ni 3d": {"electrons_per_atom": 8.9, "centre_eV": -2.18, "lower_mark_eV": -3.5, "upper_mark_eV": -1.1}, "Ga 4s": {"electrons_per_atom": 1.1, "centre_eV": -6.79, "lower_mark_eV": -10.2, "upper_mark_eV": -2.6}, "Ga 4p": {"electrons_per_atom": 2.2, "centre_eV": -3.87, "lower_mark_eV": -8.7, "upper_mark_eV": -0.9}}, "states_at_the_fermi_level_per_eV_per_atom": 0.28, "mean_states_per_eV_per_atom_in_ranges_from_the_fermi_level": {"−1.5 to 0 eV": 0.55, "−0.3 to 0 eV": 0.29, "0 to 0.3 eV": 0.28, "0 to 1.5 eV": 0.27}, "shares_at_the_fermi_level_percent": {"Ga 4p": 39, "Ni 3d": 33, "Ho 5d": 15, "Ga 4s": 8, "the rest": 5}, "states_at_the_fermi_level_per_eV_per_atom_of_its_element": {"Ho 5d": 0.37, "Ni 3d": 0.32, "Ga 4s": 0.038, "Ga 4p": 0.18}}, "ground_state": {"method": "r²SCAN", "program": "our DFT code", "energy_above_hull_meV_per_atom": 6, "magnetic_order_without_4f_moments": "none"}, "notes_on_the_results": {"notes": ["Within 1.5 eV of the Fermi level the density of states, per eV and atom and averaged over about 0.1 eV, is highest (1.00) at the lower end of that range. Within 1.5 eV of the Fermi level it is lowest (0.20) at +0.50 eV."]}, "run_times": {"this_property": ["Our DFT code, r²SCAN single point with density of states (35 atoms, 9×9×9 k-mesh, 17×17×17 k-mesh for the density of states): 25 min on 16 vCPUs (AMD EPYC)."]}}